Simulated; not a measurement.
{"material": "amorphous SiO₂/largely crystalline HfO₂ with an oxide layer of 75% Sn and 25% Mo", "family": "dipole layers between amorphous silica and largely crystalline hafnia", "design": {"dopant": "Sn", "codopant": "Mo", "share": 25}, "added_cations_1e14_per_cm2": {"Mo": 1.81, "Sn": 5.44}, "method": "Learned potentials made this structure. NEP89 quenched the two films, and PET-MAD relaxed them, and then, with every mass set to 25 u, melted the middle of the stack at 5000 K, held it at 3200 K for 4.5 ps, cooled it to 1400 K in 9 ps and then to 100 K, and relaxed it. r²SCAN at 500 eV (PAW, Γ point, dipole correction) then relaxed it for up to 12 steps, towards 0.12 eV/Å. Atoms tagged 0 stayed where the potentials put them, and those tagged 2 moved as one body. The undoped stacks' and crystalline oxides' values were calculated beforehand in the DFT code, with the same PAW files. A threshold shift is the vacuum step of a blank, which is the same stack with a layer of HfO₂, less this stack's.", "check_against_measurements": "This method missed its check: for six elements, differences between mean shifts were 0.32 V off, where 0.25 was allowed and predicting no change gives 0.44. That supports a large change's direction, and not its size. The other quantities are unchecked. No measured shift was compared for Mo. No measured shift was compared for Sn.", "limits": "There is no silicon channel, gate metal or fixed charge, and the layer was put at the interface by hand. The potentials have no explicit long-range electrostatics. PET-MAD's energies favour large dipoles more than r²SCAN's do, so it probably exaggerates differences between layers. The slab's free faces can set its gap. The melt's height is fixed by an assumed volume for each oxide, which the added thickness mostly repeats.", "note": "This is one small glass. Its step scatters from glass to glass by 0.6 to 1.2 V, depending on the layer, so only the mean of many is a prediction. A state's shares are as the DFT code divides it among the atoms, and another division would give other shares.", "zero_of_the_shifts": "The blank only adds HfO₂ to HfO₂, which should shift nothing, yet its vacuum step lies 0.26 ± 0.05 V from that of the stack with no layer, for an unknown cause. So the zero of these shifts is unsure by about that much, and those from the blank were mostly more negative than the measured ones. This layer's mean shift is negative from the blank and positive from the stack with no layer, so the calculation doesn't show which way it moves a threshold.", "threshold_shift_of_all_cells_V": {"mean": -0.128, "standard_error": 0.074, "cells": 120, "mean_from_the_stack_with_no_layer": 0.146}, "r2SCAN": {"vacuum_step_hafnia_less_silica_eV": -1.297, "slab_gap_eV": 2.308, "highest_filled_state_shares": {"O": 0.96, "Si": 0.0, "Hf": 0.02, "Sn": 0.01, "Mo": 0.0}, "lowest_empty_state_shares": {"O": 0.37, "Si": 0.0, "Hf": 0.05, "Sn": 0.01, "Mo": 0.58}, "threshold_shift_V": -0.099, "largest_force_left_eV_per_angstrom": 0.113, "dopants": {"Mo": {"effective_coordination_number": 4.63, "oxygen_bond_angstrom": 1.838, "share_of_its_oxygens_on_Si": 0.09, "share_of_its_oxygens_on_Hf": 0.73}, "Sn": {"effective_coordination_number": 5.36, "oxygen_bond_angstrom": 2.046, "share_of_its_oxygens_on_Si": 0.07, "share_of_its_oxygens_on_Hf": 0.89}}, "Si_O_Si_bridges": 45, "oxygens_on_one_Si": 6, "O_O_bonds": 0}, "structure_from_the_learned_potentials": {"cell_angstrom": [10.5, 10.5, 30.0], "elements": "O O Si O Si O O O O O Si Si O O O O O O O Si O O Si O O O O O Si O O O O Si O Si O Si O O Si O O O Si O O O Si O Si Si Si Si Si O O O O O O O O O Si Si Si Si O Si O Si O O O Hf O O O O O O O Hf Hf O O O O O Hf Hf O O O O O O Hf Hf O O Hf O Hf O O Hf Hf O Hf Hf O O Hf O Hf O O Hf O O O O O O Hf O Hf O O Hf O O O Hf O Hf Hf O O Hf Hf O O Sn O O O O O O O O O O O Sn Mo O Sn Sn Sn O O O Mo O Sn O", "tags": "11101100100001111100010011001010101110101001101101000000001100000111111121221212111222211121221111211111122112211222122221212222112211121122211211111111111111111111111111", "positions_angstrom": [[2.129, 3.522, 12.117], [10.233, 4.715, 9.731], [1.333, 0.676, 9.5], [2.556, 7.418, 8.868], [2.279, 1.941, 12.219], [7.981, 4.126, 12.605], [2.048, 0.667, 8.041], [3.734, 3.728, 6.107], [1.338, 9.622, 9.979], [0.396, 8.59, 7.823], [4.088, 7.032, 8.517], [5.14, 9.681, 6.988], [4.251, 5.845, 7.43], [3.664, 1.659, 13.012], [5.32, 0.102, 11.832], [7.967, 6.298, 14.084], [0.164, 7.325, 10.002], [0.919, 5.738, 11.871], [7.866, 5.01, 7.718], [4.957, 4.532, 6.792], [5.914, 10.472, 8.19], [8.254, 10.468, 9.421], [1.022, 4.642, 8.681], [4.654, 8.32, 7.727], [8.4, 2.06, 10.995], [6.45, 8.829, 10.324], [7.579, 8.41, 8.019], [7.849, 2.363, 8.457], [8.273, 5.91, 15.624], [9.134, 9.117, 5.946], [7.27, 0.249, 20.865], [1.551, 3.405, 7.769], [7.036, 4.11, 10.14], [1.189, 8.236, 9.171], [1.102, 1.345, 13.176], [10.228, 6.005, 10.798], [2.961, 9.776, 18.647], [7.139, 3.821, 8.537], [3.611, 5.63, 11.902], [9.204, 5.132, 5.575], [2.25, 4.94, 11.401], [6.347, 9.361, 5.913], [3.873, 10.435, 6.315], [2.252, 4.854, 9.753], [5.873, 9.1, 11.807], [7.524, 7.031, 5.832], [6.248, 6.018, 12.074], [10.118, 1.878, 15.715], [2.306, 0.413, 6.457], [2.175, 1.399, 10.687], [7.704, 5.474, 6.17], [7.001, 9.549, 9.013], [0.225, 5.644, 5.963], [2.143, 3.384, 6.227], [7.676, 8.526, 6.393], [5.615, 3.677, 8.008], [6.231, 4.824, 5.763], [2.024, 1.841, 5.724], [4.655, 8.049, 11.998], [10.373, 1.403, 9.341], [0.423, 7.21, 5.507], [0.58, 5.734, 7.556], [1.295, 9.807, 5.791], [1.266, 4.502, 5.398], [0.193, 8.676, 6.231], [4.858, 6.535, 11.449], [7.751, 5.734, 12.59], [8.755, 1.483, 9.523], [8.831, 6.314, 11.526], [7.339, 3.189, 11.458], [5.988, 2.568, 12.098], [5.235, 1.349, 12.85], [9.143, 6.896, 22.767], [3.397, 4.682, 18.547], [7.393, 9.648, 24.541], [5.646, 8.36, 24.161], [3.297, 7.295, 17.23], [2.148, 4.376, 22.578], [9.443, 9.577, 15.213], [3.897, 1.966, 24.6], [4.594, 4.057, 16.01], [4.046, 9.72, 15.985], [0.417, 3.097, 20.557], [9.15, 3.117, 24.165], [0.395, 0.532, 23.067], [5.651, 4.368, 22.581], [0.399, 1.966, 24.594], [3.69, 2.898, 20.682], [9.82, 0.706, 20.5], [5.612, 0.123, 18.742], [9.144, 8.36, 24.16], [8.949, 9.293, 20.459], [3.891, 9.65, 24.535], [7.395, 7.208, 24.588], [2.209, 7.101, 19.66], [0.375, 8.627, 20.454], [3.998, 5.424, 20.865], [5.855, 7.783, 18.777], [7.395, 5.777, 23.061], [7.435, 1.423, 19.111], [7.354, 8.129, 20.823], [7.391, 4.658, 16.16], [4.079, 6.663, 18.923], [9.398, 2.467, 18.432], [2.392, 9.067, 20.514], [3.892, 7.21, 24.587], [3.895, 4.405, 24.533], [2.164, 4.244, 20.225], [10.218, 3.961, 17.075], [0.391, 9.651, 24.532], [3.894, 5.779, 23.061], [5.545, 4.026, 20.532], [0.242, 5.642, 20.854], [7.399, 1.964, 24.602], [3.896, 0.532, 23.073], [0.397, 4.407, 24.529], [2.443, 9.027, 16.887], [5.649, 9.618, 22.583], [2.146, 6.898, 22.763], [5.65, 3.114, 24.168], [2.148, 1.646, 22.779], [9.777, 5.375, 15.82], [5.645, 6.892, 22.771], [6.865, 1.858, 17.05], [2.143, 9.622, 22.577], [9.148, 4.371, 22.578], [2.148, 3.118, 24.163], [5.648, 1.643, 22.786], [6.058, 3.73, 17.197], [4.147, 8.058, 20.626], [9.146, 1.646, 22.781], [7.397, 0.529, 23.074], [9.015, 7.713, 18.989], [0.447, 8.137, 17.389], [2.007, 2.577, 18.694], [2.144, 8.362, 24.157], [3.966, 1.708, 17.246], [3.742, 1.314, 19.343], [0.394, 5.781, 23.056], [7.4, 4.404, 24.536], [9.139, 9.621, 22.581], [5.718, 9.276, 20.378], [8.995, 8.864, 17.062], [0.396, 7.211, 24.583], [7.078, 9.737, 16.146], [0.355, 6.847, 19.06], [5.887, 5.18, 18.745], [8.393, 10.111, 18.57], [7.328, 5.435, 20.949], [4.894, 6.57, 9.825], [0.841, 4.972, 18.405], [5.598, 2.59, 19.1], [0.509, 0.348, 17.909], [1.805, 0.662, 20.282], [1.354, 10.165, 15.357], [5.959, 0.938, 14.277], [7.592, 2.939, 20.49], [7.617, 10.14, 14.28], [0.426, 1.408, 19.264], [1.353, 3.62, 16.025], [2.979, 3.486, 16.977], [7.378, 6.561, 19.248], [5.467, 0.368, 16.611], [7.018, 8.88, 12.922], [8.789, 5.11, 18.725], [8.028, 7.186, 16.596], [0.078, 0.668, 14.588], [4.109, 0.113, 20.952], [9.188, 4.171, 20.501], [9.048, 0.733, 13.463]]}, "structure_after_r2SCAN": {"cell_angstrom": [10.5, 10.5, 30.0], "elements": "O O Si O Si O O O O O Si Si O O O O O O O Si O O Si O O O O O Si O O O O Si O Si O Si O O Si O O O Si O O O Si O Si Si Si Si Si O O O O O O O O O Si Si Si Si O Si O Si O O O Hf O O O O O O O Hf Hf O O O O O Hf Hf O O O O O O Hf Hf O O Hf O Hf O O Hf Hf O Hf Hf O O Hf O Hf O O Hf O O O O O O Hf O Hf O O Hf O O O Hf O Hf Hf O O Hf Hf O O Sn O O O O O O O O O O O Sn Mo O Sn Sn Sn O O O Mo O Sn O", "tags": "11101100100001111100010011001010101110101001101101000000001100000111111121221212111222211121221111211111122112211222122221212222112211121122211211111111111111111111111111", "positions_angstrom": [[2.249, 3.55, 12.102], [10.21, 4.695, 9.7], [1.33, 0.673, 9.49], [2.556, 7.418, 8.868], [2.322, 1.967, 12.142], [7.955, 4.171, 12.596], [2.048, 0.667, 8.041], [3.734, 3.728, 6.107], [1.341, 9.624, 9.984], [0.396, 8.59, 7.823], [4.088, 7.032, 8.517], [5.14, 9.681, 6.988], [4.251, 5.845, 7.43], [3.674, 1.593, 12.952], [5.405, 0.138, 11.732], [7.96, 6.395, 13.983], [0.18, 7.312, 10.006], [0.82, 5.672, 11.873], [7.866, 5.01, 7.718], [4.957, 4.532, 6.792], [5.914, 10.472, 8.19], [8.227, 10.475, 9.471], [1.022, 4.642, 8.681], [4.654, 8.32, 7.727], [8.389, 2.099, 10.991], [6.422, 8.775, 10.272], [7.579, 8.41, 8.019], [7.849, 2.363, 8.457], [8.34, 5.934, 15.484], [9.134, 9.117, 5.946], [7.387, 0.307, 20.562], [1.551, 3.405, 7.769], [7.032, 4.142, 10.129], [1.189, 8.236, 9.171], [1.077, 1.424, 13.025], [10.18, 5.988, 10.757], [3.037, 9.824, 18.323], [7.139, 3.821, 8.537], [3.509, 5.767, 11.922], [9.204, 5.132, 5.575], [2.211, 4.979, 11.406], [6.347, 9.361, 5.913], [3.873, 10.435, 6.315], [2.231, 4.881, 9.762], [5.872, 9.108, 11.742], [7.524, 7.031, 5.832], [6.178, 6.027, 12.07], [10.056, 1.972, 15.534], [2.306, 0.413, 6.457], [2.216, 1.435, 10.616], [7.704, 5.474, 6.17], [7.001, 9.549, 9.013], [0.225, 5.644, 5.963], [2.143, 3.384, 6.227], [7.676, 8.526, 6.393], [5.615, 3.677, 8.008], [6.231, 4.824, 5.763], [2.024, 1.841, 5.724], [4.625, 8.11, 11.976], [10.363, 1.389, 9.353], [0.423, 7.21, 5.507], [0.58, 5.734, 7.556], [1.295, 9.807, 5.791], [1.266, 4.502, 5.398], [0.193, 8.676, 6.231], [4.803, 6.584, 11.45], [7.705, 5.774, 12.522], [8.746, 1.489, 9.536], [8.76, 6.326, 11.421], [7.329, 3.229, 11.445], [5.962, 2.62, 12.064], [5.252, 1.358, 12.77], [9.233, 6.952, 22.452], [3.506, 4.721, 18.23], [7.484, 9.705, 24.226], [5.736, 8.416, 23.846], [3.414, 7.324, 16.917], [2.238, 4.432, 22.262], [9.521, 9.575, 14.998], [3.987, 2.022, 24.284], [4.662, 4.134, 15.688], [4.108, 9.781, 15.664], [0.523, 3.152, 20.282], [9.24, 3.173, 23.85], [0.485, 0.588, 22.751], [5.741, 4.424, 22.265], [0.489, 2.022, 24.279], [3.796, 2.954, 20.378], [10.026, 0.703, 20.311], [5.698, 0.163, 18.444], [9.234, 8.417, 23.844], [9.073, 9.324, 20.194], [3.981, 9.706, 24.22], [7.485, 7.264, 24.272], [2.322, 7.125, 19.349], [0.502, 8.663, 20.154], [4.1, 5.475, 20.547], [5.96, 7.832, 18.479], [7.485, 5.833, 22.746], [7.544, 1.482, 18.821], [7.456, 8.174, 20.514], [7.549, 4.604, 15.977], [4.197, 6.706, 18.605], [9.471, 2.522, 18.238], [2.497, 9.115, 20.205], [3.982, 7.266, 24.272], [3.985, 4.461, 24.218], [2.276, 4.296, 19.922], [10.245, 3.992, 16.796], [0.481, 9.707, 24.216], [3.984, 5.835, 22.746], [5.656, 4.088, 20.229], [0.33, 5.695, 20.544], [7.489, 2.02, 24.287], [3.986, 0.588, 22.758], [0.487, 4.463, 24.213], [2.542, 9.043, 16.585], [5.739, 9.675, 22.267], [2.236, 6.954, 22.448], [5.74, 3.17, 23.852], [2.238, 1.702, 22.464], [9.879, 5.49, 15.602], [5.735, 6.948, 22.456], [6.963, 1.873, 16.767], [2.233, 9.678, 22.262], [9.238, 4.427, 22.262], [2.238, 3.174, 23.848], [5.738, 1.699, 22.47], [6.082, 3.718, 16.907], [4.248, 8.106, 20.31], [9.236, 1.703, 22.466], [7.487, 0.585, 22.759], [9.149, 7.738, 18.748], [0.54, 8.161, 17.097], [2.113, 2.611, 18.395], [2.234, 8.418, 23.841], [4.106, 1.81, 16.944], [3.851, 1.374, 19.042], [0.484, 5.837, 22.74], [7.49, 4.461, 24.22], [9.229, 9.678, 22.265], [5.824, 9.316, 20.081], [9.076, 8.885, 16.855], [0.486, 7.267, 24.268], [7.152, 9.706, 15.963], [0.475, 6.864, 18.756], [5.992, 5.221, 18.419], [8.52, 10.157, 18.324], [7.422, 5.498, 20.623], [4.871, 6.565, 9.833], [0.932, 4.979, 18.11], [5.704, 2.637, 18.812], [0.525, 0.422, 17.684], [1.96, 0.717, 19.991], [1.378, 10.299, 15.196], [6.018, 0.932, 14.167], [7.678, 3.001, 20.205], [7.688, 10.119, 14.115], [0.556, 1.472, 19.046], [1.389, 3.629, 15.74], [3.037, 3.554, 16.652], [7.487, 6.603, 18.901], [5.542, 0.39, 16.342], [7.04, 8.848, 12.819], [8.891, 5.143, 18.423], [8.053, 7.167, 16.508], [0.076, 0.75, 14.432], [4.222, 0.163, 20.638], [9.289, 4.21, 20.19], [9.057, 0.755, 13.292]]}, "run_times": ["melt and quench of 2 cells with the learned potential PET-MAD, 64 runs (170 atoms): 3,435 to 5,877 s each on 4 vCPUs (AMD EPYC, Intel Xeon).", "r²SCAN relaxation, 128 runs (170 atoms): 149 to 1,060 s each on 16 vCPUs (AMD EPYC, Intel Xeon).", "HSE06 single point, 3 runs (170 atoms): 478 to 799 s each on 16 vCPUs (AMD EPYC, Intel Xeon)."]}